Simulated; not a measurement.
{"formula": "HfTi3Nb2", "space_group": "C2/m", "property": "Bader charges", "method": {"name": "r²SCAN, with Bader's analysis of the density", "program": "our DFT code", "known_error": "In our tests on over 100 crystals, our DFT code's and VASP's mean charges of an element differed by 0.01 e in the median, and by about 0.3 e at most, in perchlorates, where our DFT code's match a calculation with all the electrons."}, "notes": ["Sites are numbered by element in the order of the structure's list, and are given only where an element's atoms differ by 0.05 e or more.", "A Bader charge is not an oxidation state: in a salt it's usually smaller, and in an alloy it also counts how the atoms share the space.", "Our own script averages the atoms' charges, and gives any maximum of the density on a bond between two like atoms of a non-metal or metalloid to those atoms.", "Electrons between the atoms, as in an electride, count as an atom's unless the density has a maximum there.", "The values leave out spin–orbit coupling.", "The remaining notes are on the crystal's structure and ground state.", "r²SCAN can give a metal moments that are too large, or that the real one lacks, and can choose the wrong order."], "values": {"mean_charges_e": {"Hf": 0.35, "Ti": 0.59, "Nb": -1.06}, "charges_of_unlike_sites_e": {"Ti1": 0.54, "Ti2": 0.63, "Ti3": 0.6, "Nb1": -1.18, "Nb2": -0.94}, "mean_basin_volumes_Å3": {"Hf": 19.6, "Ti": 14.2, "Nb": 24.3}}, "structure": {"cell": {"a": 10.056, "b": 4.749, "c": 9.286, "beta": 93.41}, "sites": [["Hf", "4i", 0.0874, 0, 0.3735], ["Ti", "4i", 0.0859, 0, 0.887], ["Ti", "4i", 0.254, 0, 0.1214], ["Ti", "4i", 0.4054, 0, 0.3804], ["Nb", "4i", 0.2431, 0, 0.6484], ["Nb", "4i", 0.4195, 0, 0.8777]], "relaxed_in": "r²SCAN", "starting_structure": "a calculated one from the Alexandria database"}, "ground_state": {"method": "r²SCAN", "program": "our DFT code", "energy_above_hull_meV_per_atom": 89, "magnetic_order": "antiferromagnetic"}, "run_times": {"this_property": ["Our DFT code, r²SCAN single point with Bader charges (24 atoms, 242 k-points, spin-polarised): 5.7 min on 16 vCPUs (Intel Xeon)."]}}